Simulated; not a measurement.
{"formula": "CoGeO3", "space_group": "R-3", "property": "band gap", "method": {"name": "HSE06, without phonons or spin–orbit coupling", "program": "dft", "known_error": "In our tests on 44 magnetic insulators of 3d metals, HSE06 missed the measured gap, mostly an edge of absorption, by 0.7 eV on average, and was usually too wide."}, "notes": ["Whether the gap is direct is judged in the zone of the magnetic cell, which is twice as large as the crystal's primitive cell and folds its bands.", "Excitations within a partly filled d shell can absorb light far below this gap.", "The remaining notes are on the crystal's structure and ground state.", "r²SCAN+U can choose the wrong magnetic order, or give one to a crystal that really has none."], "structure": {"cell": {"a": 4.967, "c": 13.887}, "sites": [["Co", "6c", 0, 0, 0.1382], ["Ge", "6c", 0, 0, 0.3451], ["O", "18f", 0.0161, 0.3764, 0.924]], "relaxed_in": "r²SCAN+U (U = 2.3 eV on Co)", "starting_structure": "a calculated one from the Alexandria database"}, "values": {"band_gap_eV": 3.93, "gap_type": "indirect", "least_direct_gap_eV": 3.97, "sizes_of_the_largest_moments_within_atomic_spheres_μB": {"Co": 2.6}}, "measured": ["Measured on CoGeO3 (C2/c): ordered moment 4.39 μB (single crystal, for Co, 3 K, single-crystal neutron diffraction).", "Measured on CoGeO3 (C2/c): ordered moment 2.86 μB (single crystal, for Co, 3 K, single-crystal neutron diffraction)."], "ground_state": {"method": "r²SCAN+U", "program": "dft", "energy_above_hull_meV_per_atom": 4, "band_gap_eV": 3.1, "magnetic_order": "antiferromagnetic"}, "run_times": {"this_property": ["HSE06 single point with band energies (20 atoms, 32 k-points, bands at 1 k-point, spin-polarised): 34 s on 16 vCPUs (AMD EPYC)."]}}